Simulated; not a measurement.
{"formula": "Cs2LaCu3F12", "space_group": "R-3m", "property": "a calculation that gave no result", "of": {"calculation": "a sum over the Fermi surface"}, "method": {"name": "a sum over the Fermi surface, for the crystal as relaxed in r²SCAN", "program": "dft"}, "notes": ["The remaining notes are on the crystal's structure and ground state.", "Without a U, r²SCAN can turn an insulating oxide or halide with moments into a metal.", "r²SCAN can give a metal moments that are too large, or that the real one lacks, and can choose the wrong order."], "caution": "The crystal's structure or ground state is in some doubt; see the notes after the results.", "structure": {"cell": {"a": 7.664, "c": 16.67}, "sites": [["Cs", "6c", 0, 0, 0.3922], ["La", "3a", 0, 0, 0], ["Cu", "9d", 0.5, 0, 0.5], ["F", "18h", 0.1206, 0.8794, 0.152], ["F", "18h", 0.1701, 0.8299, 0.9466]], "relaxed_in": "r²SCAN", "starting_structure": "a calculated one from the Alexandria database"}, "ground_state": {"method": "r²SCAN", "program": "dft", "energy_above_hull_meV_per_atom": 36, "magnetic_order": "ferromagnetic", "kind_of_order_is_decided_in_this_method": false}, "notes_on_the_results": {"notes": ["The sums over the Fermi surface didn't settle. Its pockets are too small for the densest k-meshes that were used.", "The remaining notes are on the crystal's structure and ground state.", "The magnetic order is undecided, since the lowest states are too close to rank with confidence."]}, "run_times": {"this_calculation": ["r²SCAN single point with band energies, 50 runs (18 atoms, 400 k-points, spin-polarised): from 36 s (bands at 88 k-points) to 2.5 min (bands at 438 k-points) on 16 vCPUs, summing to 72 min.", "BoltzTraP2, band interpolation and Boltzmann transport, 5 runs (18 atoms): from 2 s (3 bands, 44 irreducible k-points) to 15 s (4 bands, 1,652 irreducible k-points) on 4 vCPUs (AMD EPYC), summing to 27 s.", "BoltzTraP2, band interpolation and Boltzmann transport, 2 runs (18 atoms, 4 bands): 98 s (4,579 irreducible k-points) and 13 min (13,131 irreducible k-points) on 32 vCPUs.", "Together these used 27 vCPU-hours."]}}